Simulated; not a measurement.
{"formula": "Hf2Cr3Co", "space_group": "C2/m", "property": "Bader charges", "method": {"name": "r²SCAN, with Bader's analysis of the density", "program": "our DFT code", "known_error": "In our tests on over 100 crystals, our DFT code's and VASP's mean charges of an element differed by 0.01 e in the median, and by about 0.3 e at most, in perchlorates, where our DFT code's match a calculation with all the electrons."}, "notes": ["A Bader charge is not an oxidation state: in a salt it's usually smaller, and in an alloy it also counts how the atoms share the space.", "Our own script averages the atoms' charges, and gives any maximum of the density on a bond between two like atoms of a non-metal or metalloid to those atoms.", "Electrons between the atoms, as in an electride, count as an atom's unless the density has a maximum there.", "The values leave out spin–orbit coupling.", "The remaining notes are on the crystal's structure and ground state.", "r²SCAN puts the magnetic metals Cr, Fe and Co too low in energy beside many of their compounds, so one that has been made can seem unstable, most of all where that element is among its competing phases.", "r²SCAN can give a metal moments that are too large, or that the real one lacks, and can choose the wrong order."], "values": {"mean_charges_e": {"Hf": 1.19, "Cr": -0.36, "Co": -1.31}, "mean_basin_volumes_Å3": {"Hf": 15.1, "Cr": 14.7, "Co": 16.7}}, "structure": {"cell": {"a": 8.332, "b": 5.23, "c": 5.034, "beta": 123.98}, "sites": [["Hf", "4i", 0.3712, 0, 0.6234], ["Cr", "2a", 0, 0, 0], ["Cr", "4e", 0.25, 0.25, 0], ["Co", "2c", 0, 0, 0.5]], "relaxed_in": "r²SCAN", "starting_structure": "a calculated one from the Alexandria database"}, "ground_state": {"method": "r²SCAN", "program": "our DFT code", "energy_above_hull_meV_per_atom": 128, "magnetic_order": "ferrimagnetic"}, "notes_on_the_results": {"notes": ["The remaining notes are on the crystal's structure and ground state.", "The crystal's relaxation began in space group R-3m with 6 atoms in the primitive cell, and didn't keep that symmetry."]}, "run_times": {"this_property": ["Our DFT code, r²SCAN single point with Bader charges (6 atoms, 10×10×10 k-mesh, spin-polarised): 60 s on 16 vCPUs (AMD EPYC)."]}}